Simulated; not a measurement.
{"formula": "Sc4AlSnN", "space_group": "Cmcm", "property": "plasma frequency and Fermi velocity", "method": {"name": "r²SCAN", "program": "The DFT code and BoltzTraP2 26.3.1", "known_error": "In our tests on 28 metals, its plasma frequencies missed the measured ones by 13% in the median and were mostly too high, most of all in the magnets Fe and FeSn, at 1.7 and 2.6 times the measured."}, "notes": ["BoltzTraP2 interpolated the bands from 6562 irreducible k-points. The sums over the Fermi surface are at 300 K, without spin–orbit coupling. The plasma frequency is Drude's, unscreened. All electrons are taken to have one mean free path λ, which isn't calculated. Correlations that make electrons heavier are left out."], "caution": "Some of these results are doubtful; see the notes after them.", "values": {"plasma_frequency_eV": 0.84, "rms_fermi_velocity_1e5_m_per_s": 2.76, "resistivity_times_mean_free_path_1e-16_ohm_m2": 204, "lowest_plasma_frequency_eV": 0.7, "highest_plasma_frequency_eV": 1.04, "resistivity_times_mean_free_path_along_best_axis_1e-16_ohm_m2": 135, "resistivity_times_mean_free_path_along_worst_axis_1e-16_ohm_m2": 279}, "structure": {"cell": {"a": 6.139, "b": 14.897, "c": 6.14}, "sites": [["Sc", "4c", 0, 0.093, 0.25], ["Sc", "4c", 0, 0.4044, 0.25], ["Sc", "8d", 0.25, 0.25, 0], ["Al", "4c", 0, 0.8892, 0.25], ["Sn", "4c", 0, 0.6057, 0.25], ["N", "4c", 0, 0.2496, 0.25]], "relaxed_in": "r²SCAN", "starting_structure": "a calculated one from the Alexandria database"}, "ground_state": {"method": "r²SCAN", "program": "dft", "energy_above_hull_meV_per_atom": 88, "magnetic_order": "none"}, "notes_on_the_results": {"notes": ["The plasma frequency is 1.04 eV along b, 0.72 along a and 0.70 along c, with a root mean square of 0.84. On their own k-mesh, these sums have 0.070 states per eV and atom at the Fermi level.", "The resistivity times λ is 135 × 10⁻¹⁶ Ω m² along b, 271 along a and 279 along c, with a harmonic mean of 204.", "In this method it has few carriers, whose number rests on a slight overlap of the bands, so these figures are only rough.", "The remaining notes are on the crystal's structure and ground state.", "The ground state's bands, in r²SCAN, touch or overlap only slightly, and that functional can close a real gap."]}, "run_times": {"this_property": ["r²SCAN single point with band energies, 15 runs (14 atoms, 160 k-points): from 16 s (bands at 62 k-points) to 71 s (bands at 320 k-points) on 16 vCPUs, summing to 9.4 min.", "BoltzTraP2, band interpolation and Boltzmann transport, 5 runs (14 atoms, 7 bands): from 3 s (62 irreducible k-points) to 33 s (2,380 irreducible k-points) on 4 vCPUs (AMD EPYC), summing to 46 s.", "BoltzTraP2, band interpolation and Boltzmann transport (14 atoms, 7 bands, 6,562 irreducible k-points): 3.4 min on 32 vCPUs (AMD EPYC).", "Together these used 4.4 vCPU-hours."]}}